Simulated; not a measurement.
{"formula": "MgMoF6", "space_group": "R-3", "property": "lattice thermal conductivity", "of": {"temperature_K": 600}, "method": {"name": "the phonons' Boltzmann equation with three-phonon, four-phonon and isotope scattering but none by spins, and wave-like tunnelling between branches, on forces from r²SCAN+U", "program": "The DFT code, phono3py 4.13 and FourPhonon 1.3, with our own scripts for the force constants", "known_error": "Our test against measurement left out runs that failed such a check."}, "notes": ["The crystal is taken as perfectly ordered, and any mixing of its elements on one kind of site, as in a solid solution, would usually lower the conductivity, and greatly if their masses differ widely.", "The forces are those of the ferromagnetic state that was calculated, at 0 K. Heat that the spins carry is left out, and so is their scattering of phonons. That scattering would lower the lattice's part, above all where the spins are disordered. In our test at 300 K, MnF₂, MnO and MnTe, and NiO and Fe₂O₃ with a U, came out at 0.7 to 1.4 times their measured conductivities, but Cr₂O₃ at 3.4 times.", "Wavevectors q are in the reciprocal axes of the conventional cell.", "The remaining notes are on the crystal's structure and ground state.", "The gap in r²SCAN+U may be too narrow, but a U on Mo or W can also open a gap in a crystal that is really a metal.", "r²SCAN+U can choose the wrong magnetic order, or give one to a crystal that really has none."], "caution": "Some of these results are doubtful; see the notes after them.", "structure": {"cell": {"a": 5.136, "c": 13.934}, "sites": [["Mg", "3a", 0, 0, 0], ["Mo", "3b", 0, 0, 0.5], ["F", "18f", 0.0039, 0.3882, 0.2507]], "relaxed_in": "r²SCAN+U (U = 2.7 eV on Mo)", "starting_structure": "a calculated one from the Materials Project"}, "values": {"conductivity_W_per_m_K": null}, "ground_state": {"method": "r²SCAN+U", "program": "dft", "energy_above_hull_meV_per_atom": 0, "magnetic_order": "ferromagnetic", "kind_of_order_is_decided_in_this_method": false}, "notes_on_the_results": {"notes": ["Those differ slightly, which adds to the error of any difference between the runs, and can by itself fail a check.", "The conductivity isn't settled, since the fitted force constants miss the cubic forces by 35.2%, where the limit is 25%. That is a failure of the fit, which in a magnet or a metal can come of the electrons changing their state as the atoms move.", "In displacements as large as thermal motion's at 600 K the cubic forces are 30.2% of the harmonic ones, and we trust force constants of the lattice at rest only up to 30%. Its phonons' widths are on average 9.3% of their frequencies, where we trust this perturbation theory only up to 8%. The solution itself came to 2.43 W/(m K), as a mean over directions. That and the figures below may be far off, and count as no values. In our tests, crystals that were too anharmonic mostly came out at 0.4 to 0.9 times their measured conductivities, but CuI at 4 times. The force constants were fitted to the forces in 170 randomly displaced supercells, with Born charges found by perturbation theory with PBEsol+U, on the crystal as relaxed in that, with a U of 4.38 eV on Mo.", "By direction, the solution came to 2.20 W/(m K) in the plane of a and b, and 2.89 along c.", "The heat capacity is 2.96 MJ/(m³ K). In displacements as large as classical thermal motion's, the cubic forces are 30% of the harmonic ones. The strongest bonds set that figure, which says little of a loosely held atom. Over all the modes, most of which carry little heat, the phonons' widths are on average 9.3% of their frequencies. Four-phonon collisions make 20% of the scattering of those that carry the heat.", "Half of the heat is carried by phonons below 72 cm⁻¹, and nine tenths below 235, in a spectrum that reaches 684 and whose widest gap runs from 302 to 353. Half is carried by free paths of over 4.6 nm, in modes that hold 2.7% of the heat capacity. Half is carried by phonons that are faster than 2.9 km/s, and half by those that live longer than 1.6 ps. These medians follow whichever modes still carry the heat, so more scattering can raise them.", "By frequency, in steps of 50 cm⁻¹ from zero, the shares of the heat are 29, 45, 9, 4, 4, 3, 0 and 2%, with 5% above 400. By branch, counted from the lowest at each wavevector, the first 6 carry 34, 28, 18, 1, 2 and 2%, and the other 18 together 15%.", "These are the 8 modes with the largest shares of the heat on this mesh of 1,089 wavevectors, each with its number of equivalent wavevectors, its frequency, speed and lifetime, and their joint share: branch 1 at q = (1/11, 0, 0), ×6, 19 cm⁻¹, 3.5 km/s, 15 ps, 3.7%; branch 3 at q = (1/11, 0, 0), ×6, 30 cm⁻¹, 4.9 km/s, 5.4 ps, 2.6%; branch 2 at q = (1/11, 0, 0), ×6, 20 cm⁻¹, 3.5 km/s, 9.1 ps, 2.2%; branch 3 at q = (0, 0, 1/3), ×2, 38 cm⁻¹, 4.7 km/s, 9.3 ps, 1.9%; branch 3 at q = (1/11, 0, 1/3), ×6, 47 cm⁻¹, 4.3 km/s, 3.8 ps, 1.4%; branch 2 at q = (0, 1/11, 1/3), ×6, 27 cm⁻¹, 3.3 km/s, 6.5 ps, 1.4%; branch 2 at q = (1/11, 1/11, 1/3), ×6, 41 cm⁻¹, 4.1 km/s, 3.8 ps, 1.0%; branch 3 at q = (0, 1/11, 1/3), ×6, 54 cm⁻¹, 4.7 km/s, 2.0 ps, 0.9%. The modes nearest Γ also stand for the longer waves that the mesh misses, so their shares, and those of the lowest frequencies, depend on the mesh. The four-phonon rates are sampled at random, so the lifetime and share of a mode that is scattered mostly that way can be far off.", "It would be 19% higher without four-phonon scattering, the same with one isotope of each element, and 1% lower by relaxation times, which treat every collision as resisting the flow. Tunnelling between modes gives 28% of it, or 0.68 W/(m K), which is left out of the shares of the heat above. Our own correction for the longest sound waves, which phono3py's mesh samples poorly, gives 6% of the conductivity. In grains of 100 nm, whose walls scatter every phonon, it is 2.28 W/(m K), or 94% as much. That includes 0.68 W/(m K) of tunnelling, which was calculated again with the walls' scattering added to the modes' widths. Of the heat in those grains, tunnelling aside, half is carried below 76 cm⁻¹ and nine tenths below 250, and the lowest three branches carry 77%. With tunnelling, the conductivity within such a grain is 2.08 W/(m K) along a, 2.08 along b and 2.69 along c. Tunnelling isn't calculated again for the mean values without four-phonon scattering and with one isotope of each element, but is held at 0.68 W/(m K).", "By the fitted force constants, the lowest optical mode at Γ is 109 cm⁻¹, with 100% of its kinetic energy on F; and the lowest mode of the waves that double the cell, at q = (0, 1/2, 1), is 66 cm⁻¹, with 48% of its kinetic energy on Mo, 41% on F and 11% on Mg. A mode can be low because its atoms are heavy, so these shares needn't show which atom is held most loosely.", "At 600 K its phonons are strongly damped. Heat then also shifts their frequencies, which is left out, and can change the value by a third or more.", "A separate calculation of its harmonic spectrum, by frozen waves, found no imaginary mode at its own wavevectors.", "The remaining notes are on the crystal's structure and ground state.", "The magnetic order is undecided, since the lowest states are too close to rank with confidence."]}, "run_times": {"this_property": ["Drawing of randomly displaced supercells: 2 s on 4 vCPUs (AMD EPYC).", "r²SCAN+U single point, 155 runs (spin-polarised): from 16 s (24 atoms, 24 k-points) to 1.9 min (32 atoms, 18 k-points) on 16 vCPUs, summing to 99 min.", "r²SCAN+U single point, 16 runs (24 atoms, 18 k-points, spin-polarised): 25 s to 1.8 min each on 4 vCPUs (AMD EPYC), summing to 13 min.", "r²SCAN+U single point, 3 runs (40 atoms, spin-polarised): from 7.2 min (12 k-points) to 12 min (16 k-points) on 16 vCPUs (AMD EPYC), summing to 29 min.", "PBEsol+U single point, 5 runs (8 atoms, spin-polarised): from 5 s (4×4×4 k-mesh, light settings) to 7 s (98 k-points) on 4 vCPUs (AMD EPYC), summing to 29 s.", "PBEsol+U search for the lowest filling of the orbitals, 2 runs (8 atoms, 3×3×3 k-mesh, spin-polarised, light settings): 3 to 12 s each on 4 vCPUs (AMD EPYC).", "PBEsol+U relaxation (8 atoms, 98 k-points, spin-polarised, 7 steps): 7 s on 4 vCPUs (AMD EPYC).", "PBEsol+U single point with band energies, 2 runs (8 atoms, 7×7×7 k-mesh, spin-polarised): 12 s (bands at 28 k-points) and 17 s (bands at 91 k-points) on 4 vCPUs (AMD EPYC).", "PBEsol+U DFPT permittivity and Born charges with their ground state (8 atoms, 5×5×5 k-mesh, further k-points of its own for the field's response, spin-polarised): 15 s on 16 vCPUs (AMD EPYC).", "phono3py and FourPhonon, phonon Boltzmann transport with three-phonon scattering and randomly sampled four-phonon processes, after a fit of force constants to given forces (8 atoms, 1,089 three-phonon q-points): 4.0 min on 16 vCPUs (AMD EPYC).", "Together these used 36 vCPU-hours."]}}